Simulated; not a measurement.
{"fragment": "NiI2", "formula": "NiI2", "face": "NiSi(010)", "about": "Part of a network of reactions for the thermal atomic layer deposition of NiSi on itself. The slab was cut from the crystal at rev-vdW-DF2's lattice (a = 5.156, b = 3.364, c = 5.600 Å), and is 6.7 Å thick, with its lowest 40% of atoms held and Ni and Si outermost. In rev-vdW-DF2 its surface energy is 16% above that of the lowest face that was tried, (111), at chemical potentials midway between those of the film's equilibria with its two neighbouring solids. In rev-vdW-DF2's tests of this slab with Cl, CO and an adatom, a finer k-mesh than the energies' moved an energy of adsorption by up to 0.01 eV (0.9%), a wider cell (where the site was the same) by 0.05 eV (3.9%), and more held layers by 0.03 eV (2.3%), where the percentages are of those energies' mean size. Large adsorbates in the wide cell also shift the top atoms sideways, by up to 0.5 Å, which those tests don't cover. ", "method": "Plane-wave PAW DFT. rev-vdW-DF2 made the structures and vibrations, from starts that learned potentials proposed, and r²SCAN+rVV10, optB88-vdW and RPBE are single points on those structures. optB88-vdW is close kin to rev-vdW-DF2, so their agreement shows little, and RPBE has no dispersion, so it binds large fragments too weakly. A star marks what is adsorbed. Each fragment is alone in its cell on a clean face, where a film that grows is crowded and rough. Energies are electronic, with no zero-point energy unless they say so. The slab is Ni40Si40, with its lowest 32 atoms held, in a cell of 1.16 nm² by 22.5 Å, with a dipole correction. Its k-mesh is 2×2 shifted for structures and 3×3 shifted for energies, which are extrapolated from a Gaussian smearing of 0.2 eV. Each energy had a search for lower electronic states. rev-vdW-DF2's also tested for a magnet, and the other methods have spin only where it found one. Free molecules and solids were relaxed in rev-vdW-DF2 too, in cells and meshes of their own, and each method has one cutoff for them and the slab. Atoms count as bonded within 1.22 times the sum of their covalent radii plus 0.1 Å, and hollows of different stacking aren't told apart. Wavenumbers are with the slab held still, so by the reduced mass the stretch of a bond to one of its atoms is too low, by up to about half where that atom is much the lighter.", "search": "The learned potential PET-MAD relaxed 112 starts, which were made by docking it at random sites. It then tried 64 changes to the lowest. Another learned potential relaxed 144 more starts. DFT relaxed 5 of the proposed structures.", "known_errors": ["Against 9 binding energies of H, O and small molecules on Ru, Rh and Ir, derived from measurements, the mean absolute error was 0.33 eV (29% of the mean size) in rev-vdW-DF2, 0.49 (43%) in r²SCAN+rVV10, 0.33 (29%) in optB88-vdW and 0.29 (25%) in RPBE. In rev-vdW-DF2, all of them were too strong. RPBE's error is mostly that of NH₃ and two alkanes, which it binds too weakly or not at all. In rev-vdW-DF2, 7 differences between them of over 0.2 eV (0.61 on average) were 25% off, and 100% had the right sign. So rev-vdW-DF2 missed our pass mark (0.2 eV and 25%, with differences under 50% off and 85% right in sign). Trends between faces are barely tested. No measured case had a halogen, a precursor or a large ligand, or was on Mo or a compound.", "In all 26 whole reactions that were checked against tabulated enthalpies (of metal halides, carbonyls and RuO₄), all four methods put the way from the gaseous precursor to the film too far uphill, by a mean 1.6 to 1.9 eV a molecule (47% to 57% of the mean size). Their spread doesn't show this error, and how it's shared among the steps is unknown.", "A random 75 early fragments were searched again, about three times as hard and from another seed. In rev-vdW-DF2 that found a state over 0.1 eV lower (3% of a mean formation energy) in 6 of them, by at most 0.8 eV. The larger ones among them had had about 50 to 65 starts on PET-MAD, where later ones have 112."], "first_starts_that_became_something_else_on_PET-MAD": {"NiI* + I*": 11}, "adsorption_energy_eV": {"reaction": "NiI2(g) → NiI2*", "unpaired_electrons_in_the_gas": 2, "rev-vdW-DF2": -4.43, "r²SCAN+rVV10": -4.34, "optB88-vdW": -4.32, "RPBE": -3.0, "range": "1.43 eV, 36% of their mean size (0.11 eV without RPBE)", "signs": "agree"}, "formation_energy_eV": {"reaction": "Ni(solid) + 2 HI(g) → NiI2* + H2(g)", "rev-vdW-DF2": -3.55, "r²SCAN+rVV10": -3.75, "optB88-vdW": -3.59, "RPBE": -2.6, "range": "1.15 eV, 34% of their mean size (0.20 eV without RPBE)", "signs": "agree"}, "desorption": {"about": "Whole, by detailed balance with an ideal gas, assuming that every collision sticks with no barrier, on 15 sites a nm². It may react sooner. The adsorbate's atoms vibrate harmonically on a rigid slab, with imaginary modes and those under 50 cm⁻¹ raised to that, which understates the entropy of what is loosely bound.", "°C": [200, 300, 400], "rev-vdW-DF2_zero_point_change_on_adsorbing_eV": 0.03, "free_energy_of_adsorption_at_10_Pa_eV": {"rev-vdW-DF2": [-3.05, -2.77, -2.49], "r²SCAN+rVV10": [-2.95, -2.67, -2.4], "optB88-vdW": [-2.93, -2.65, -2.38], "RPBE": [-1.61, -1.34, -1.06]}, "log10_rate_constant_per_s": {"rev-vdW-DF2": [-28.8, -20.7, -15.1], "r²SCAN+rVV10": [-27.8, -19.9, -14.4], "optB88-vdW": [-27.6, -19.7, -14.2], "RPBE": [-13.5, -8.1, -4.4], "range": [15.3, 12.6, 10.7], "range_without_RPBE": [1.2, 1.0, 0.9]}}, "in_rev-vdW-DF2": {"bonded": "Ni to 1 Ni and 2 Si; I to 2 Ni; I to 1 Ni", "bonds_to_the_slab_Å": {"Ni1–Si(s)": [2.2, 2.25], "Ni1–Ni(s)": [2.56], "I2–Ni(s)": [2.71, 2.75], "I3–Ni(s)": [2.69]}, "own_bonds_Å": {"Ni1–I2": 2.52, "Ni1–I3": 2.48}, "bader_charge_e": -0.63, "bader_charges_e": {"Ni1": -0.17, "I2": -0.23, "I3": -0.23}, "work_function_eV": {"clean": 5.01, "with_it": 4.91}, "d_band_centre_of_the_bonded_atoms_when_clean_eV": -1.77, "largest_move_of_a_slab_atom_Å": 0.22, "wavenumbers_cm-1": "29 42 61 83 87 107 178 204 234", "poses_and_their_eV_above_it_on_the_structures_mesh": [["Ni to 1 Ni and 2 Si; I to 2 Ni; I to 1 Ni", 0.0], ["Ni to 1 Ni and 2 Si; I to 1 Ni; I to 2 Ni", 0.0], ["Ni to 1 Ni and 2 Si; I to 1 Si; I to 2 Ni", 0.14], ["Ni to 2 Ni and 3 Si; I to 1 Ni and 1 Si (×2)", 0.16], ["Ni to 2 Ni and 3 Si; I to 1 Ni and 1 Si (×2)", 0.17]], "structure_Å": "Ni1 0.00 0.00 1.39; I2 -1.65 1.67 2.32; I3 1.80 -1.40 2.38; Si(s) 1.43 1.07 0.02; Si(s) -0.69 -1.51 -0.06; Ni(s) -2.17 0.26 0.07; Ni(s) -2.74 2.78 0.05; Ni(s) 2.95 -2.27 0.10"}, "run_times": ["a search for a fragment's poses with the learned potential PET-MAD (83 atoms): 792 s on 16 vCPUs (Intel Xeon).", "relaxations with a learned potential, and not DFT (83 atoms): 19 s on one shared H100.", "rev-vdW-DF2 relaxation of a slab, 6 runs (80 to 83 atoms): 40 to 239 s each on 16 vCPUs (AMD EPYC, Intel Xeon).", "rev-vdW-DF2 single point on a slab, with a search for lower electronic states, 3 runs (80 to 83 atoms): 25 to 288 s each on 16 vCPUs (AMD EPYC, Intel Xeon).", "r²SCAN+rVV10 single point on a slab, with a search for lower electronic states, 2 runs (80 to 83 atoms): 135 to 243 s each on 16 vCPUs (AMD EPYC, Intel Xeon).", "optB88-vdW single point on a slab, with a search for lower electronic states, 2 runs (80 to 83 atoms): 38 to 48 s each on 16 vCPUs (AMD EPYC, Intel Xeon).", "RPBE single point on a slab, with a search for lower electronic states, 2 runs (80 to 83 atoms): 28 to 46 s each on 16 vCPUs (AMD EPYC).", "rev-vdW-DF2 force constants of an adsorbate by finite differences in the DFT code (83 atoms): 576 s on 16 vCPUs (Intel Xeon)."]}